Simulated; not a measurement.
{"formula": "BaCoPuO5", "space_group": "C2/c", "property": "relaxed structure and formation energy", "method": {"name": "r²SCAN+U (U = 2.3 eV on Co)", "program": "dft", "known_error": "On oxides and halides with a U in our tests, it missed measured formation enthalpies by 0.03 eV per atom and volumes by 1% on average."}, "notes": ["A learned potential took the relaxation's first steps, and DFT finished it. No distortion of lower symmetry was looked for, except any that an order of spins or orbitals brings, so the crystal may be unstable against one.", "The values with spin–orbit coupling rest on a further run, with no atom moved and the spins started along c. All the others leave it out. With Pa to Cm we haven't tested the coupling's effect on the formation energy against measurement, and it can differ much between functionals and between programs.", "The hull is built from a list of measured and predicted phases of these elements, in the same method. Most of those were relaxed by a learned potential and then loosely by DFT, which in a few left the potential's cell as it was.", "The energies of the metals with a U, and of O₂, F₂ and Cl₂, each have a shift that is fitted to measured formation enthalpies.", "The density takes Pu's mass number as 244.", "A label such as O1 counts that element's sites, in the structure's order.", "The formation energy is relative to bcc Ba, Co's fitted energy, distorted δ-Pu (not its usual form, antiferromagnetic in r²SCAN, unlike the real metal) and O₂'s fitted energy.", "Our list of phases has no other structure of this formula, so none was compared.", "A partly filled 5f shell has several states in r²SCAN, and a calculation can end in one that is up to 0.1 eV per atom above the lowest, with another gap and another ranking of the magnetic orders.", "The moments on plutonium are the spins alone, without the orbital moment, which opposes the spin and is usually as large or larger. The real moments on plutonium, and their order, may be quite different, or they may vanish.", "Plutonium has no stable isotope, so this crystal is radioactive.", "r²SCAN+U can choose the wrong magnetic order, or give one to a crystal that really has none."], "caution": "Some of these results are doubtful; see the notes after them.", "structure": {"cell": {"a": 7.204, "b": 9.79, "c": 7.985, "beta": 113.63}, "sites": [["Ba", "4e", 0, 0.3309, 0.25], ["Co", "4e", 0, 0.6897, 0.25], ["Pu", "4a", 0, 0, 0], ["O", "4e", 0, 0.065, 0.25], ["O", "8f", 0.0917, 0.196, 0.5971], ["O", "8f", 0.206, 0.441, 0.9057]], "relaxed_in": "r²SCAN+U (U = 2.3 eV on Co)", "before_relaxation": {"source": "a calculated one from the Alexandria database", "space_group": "C2/c", "cell": {"a": 7.364, "b": 9.875, "c": 8.041, "beta": 114.73}, "sites": [["Ba", "4e", 0, 0.3302, 0.25], ["Co", "4e", 0, 0.6899, 0.25], ["Pu", "4a", 0, 0, 0], ["O", "4e", 0, 0.062, 0.25], ["O", "8f", 0.0882, 0.1967, 0.5958], ["O", "8f", 0.2073, 0.4407, 0.9008]]}}, "values": {"formation_energy_eV_per_atom": -2.572, "energy_above_hull_meV_per_atom": 94, "band_gap_eV": 0.7, "gap_is_direct": false, "least_direct_gap_eV": 0.8, "density_g_per_cm3": 6.7, "volume_Å3_per_atom": 16.12, "magnetic_order": "ferromagnetic", "kind_of_order_is_decided_in_this_method": true, "net_moment_μB_per_formula_unit": 5.0, "formation_energy_with_spin_orbit_eV_per_atom": -2.634, "band_gap_with_spin_orbit_eV": 0.62, "dimensions_of_bonding": 3, "is_polar": false, "nearest_neighbours_Å": {"Co–O": 1.96, "Pu–O": 2.03, "Ba–O": 2.6}, "neighbours": {"Ba": "7 O at 2.60 to 2.90 Å", "Co": "4 O (2 at 1.96 and 2 at 1.98 Å) [CoO₄ tetrahedron, angles 99 to 114°]", "Pu": "6 O (2 at 2.03, 2 at 2.08 and 2 at 2.10 Å) [PuO₆ octahedron]", "O1": "2 Pu at 2.10 Å (145° apart) and 1 Ba at 2.60 Å", "O2": "1 Co at 1.96 Å, 1 Pu at 2.08 Å and 2 Ba at 2.71 and 2.90 Å", "O3": "1 Co at 1.98 Å, 1 Pu at 2.03 Å and 1 Ba at 2.69 Å"}, "shortest_distances_of_other_pairs_Å": {"Ba–Co": 3.51, "Co–Pu": 3.63, "Ba–Pu": 3.73, "Pu–Pu": 3.99}, "lowest_mixture_of_other_formulas": [{"formula": "Ba2PuO5", "space_group": "C2/c", "share_of_atoms": 0.333, "formation_energy_eV_per_atom": -3.133, "structure_is_from": "Alexandria"}, {"formula": "Co3O4", "space_group": "Fd-3m", "share_of_atoms": 0.292, "formation_energy_eV_per_atom": -1.309, "structure_is_from": "the Materials Project"}, {"formula": "BaPuO4", "space_group": "Pbcm", "share_of_atoms": 0.25, "formation_energy_eV_per_atom": -3.123, "structure_is_by_analogy": true}, {"formula": "PuO2", "space_group": "Fm-3m", "share_of_atoms": 0.125, "formation_energy_eV_per_atom": -3.679, "structure_is_from": "the Materials Project"}], "energy_above_that_mixture_meV_per_atom": 94}, "notes_on_the_results": {"notes": ["Through its 7 O, Ba shares edges with 2 Ba, 1 Co and 4 Pu, and corners with 4 Co. Through its 4 O, Co shares an edge with 1 Ba, and corners with 4 Ba and 4 Pu. Through its 6 O, Pu shares edges with 4 Ba, and corners with 4 Co and 2 Pu (Pu–O–Pu 145°).", "Occupations of the d shells' natural orbitals, out of 1 for each spin, with U = 2.3 eV on Co: Co, majority 0.99 × 2, 0.98 × 3 and minority 0.99 × 2, 0.12, 0.11, 0.10.", "The electrons with a U may settle in several states, and this is the lowest that a search found in this cell.", "The band gap is indirect, from the zone-boundary point k = (0.5, 0.5, −0.5) to Γ. Both edges of the gap belong to the majority spin. The least direct gap within one spin lies at the zone-boundary point k = (0.5, 0.5, 0). r²SCAN puts the filled 5f levels of plutonium too high and the empty ones too low, so the real gap may be much wider than r²SCAN's, as it was by 1.5 to 2 eV in our tests of three dioxides. Here k is in the reciprocal axes of the conventional cell."]}, "run_times": {"relaxation_and_ground_state": ["The learned potential PET-OMat, first guess at the structure, which DFT may not use (16 atoms): 10 s on 4 vCPUs (AMD EPYC).", "r²SCAN+U single point, 9 runs (16 atoms): from 12 s (48 k-points, light settings) to 61 s (45 k-points, spin-polarised) on 4 vCPUs, summing to 5.0 min.", "r²SCAN+U single point, 22 runs (spin-polarised): from 15 s to 5.9 min (both of those: 32 atoms, 24 k-points, light settings) on 16 vCPUs, summing to 39 min.", "r²SCAN+U search for the lowest filling of the orbitals, 2 runs (16 atoms, 12 k-points, spin-polarised, light settings): 15 to 90 s each on 4 vCPUs.", "r²SCAN+U relaxation, 2 runs (spin-polarised): 2.2 min (16 atoms, 84 k-points, 8 steps) and 2.7 min (32 atoms, 40 k-points, 9 steps) on 16 vCPUs.", "r²SCAN+U single point with band energies, 3 runs (16 atoms, spin-polarised): from 24 s (48 k-points, bands at 15 k-points) to 62 s (160 k-points, bands at 178 k-points) on 16 vCPUs, summing to 2.0 min.", "r²SCAN+U+SOC single point with band energies (16 atoms, 48 k-points, bands at 15 k-points): 68 s on 16 vCPUs (AMD EPYC).", "Together these used 13 vCPU-hours."]}}